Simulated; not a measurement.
{"formula": "SrLa3As4", "space_group": "P2/c", "property": "relaxed structure and formation energy", "method": {"name": "r²SCAN+rVV10", "program": "dft"}, "notes": ["A learned potential took the relaxation's first steps, and DFT finished it. No distortion of lower symmetry was looked for, except any that an order of spins or orbitals brings, so the crystal may be unstable against one.", "The hull is built from a list of measured and predicted phases of these elements, in the same method. Most of those were relaxed by a learned potential and then loosely by DFT, which in a few left the potential's cell as it was.", "The states at the Fermi level are averaged over about 0.1 eV.", "A label such as La1 counts that element's sites, in the structure's order.", "Our list of phases has no other structure of this formula, so none was compared."], "values": {"formation_energy_eV_per_atom": -1.626, "energy_above_hull_meV_per_atom": 74, "cohesive_energy_eV_per_atom": 4.99, "band_gap_eV": 0.0, "states_at_fermi_level_per_eV_per_atom": 0.76, "unenhanced_sommerfeld_coefficient_mJ_per_K2_per_mol_of_atoms": 1.78, "density_g_per_cm3": 5.59, "volume_Å3_per_atom": 29.84, "magnetic_order": "none", "dimensions_of_bonding": 3, "is_polar": false, "nearest_neighbours_Å": {"La–As": 3.03, "Sr–As": 3.15}, "neighbours": {"Sr": "6 As (2 at 3.15, 2 at 3.16 and 2 at 3.18 Å) [SrAs₆ octahedron]", "La1": "6 As (2 at 3.08, 2 at 3.09 and 2 at 3.10 Å) [LaAs₆ octahedron]", "La2": "6 As (2 at 3.04, 2 at 3.05 and 2 at 3.13 Å) [LaAs₆ octahedron]", "La3": "6 As (2 at 3.03, 2 at 3.10 and 2 at 3.12 Å) [LaAs₆ octahedron]", "As1": "5 La at 3.05 to 3.13 Å and 1 Sr at 3.16 Å", "As2": "4 La at 3.03 to 3.10 Å and 2 Sr at 3.15 and 3.18 Å"}, "lowest_mixture_of_other_formulas": [{"formula": "LaAs", "space_group": "Fm-3m", "share_of_atoms": 0.75, "formation_energy_eV_per_atom": -1.834, "structure_is_from": "the Materials Project"}, {"formula": "SrAs", "space_group": "P-62m", "share_of_atoms": 0.25, "formation_energy_eV_per_atom": -1.297, "structure_is_from": "the Materials Project"}], "energy_above_that_mixture_meV_per_atom": 74}, "structure": {"cell": {"a": 7.598, "b": 8.775, "c": 7.603, "beta": 109.6}, "sites": [["Sr", "2e", 0, 0.1243, 0.25], ["La", "2e", 0, 0.6263, 0.25], ["La", "2f", 0.5, 0.3742, 0.25], ["La", "2f", 0.5, 0.8762, 0.25], ["As", "4g", 0.2514, 0.38, 0.5056], ["As", "4g", 0.2602, 0.1302, 0.9977]], "relaxed_in": "r²SCAN+rVV10", "before_relaxation": {"source": "a calculated one from the Alexandria database", "space_group": "P2/c", "cell": {"a": 7.63, "b": 8.802, "c": 7.635, "beta": 109.55}, "sites": [["Sr", "2e", 0, 0.1243, 0.25], ["La", "2e", 0, 0.6263, 0.25], ["La", "2f", 0.5, 0.3743, 0.25], ["La", "2f", 0.5, 0.8762, 0.25], ["As", "4g", 0.252, 0.3806, 0.506], ["As", "4g", 0.2611, 0.1309, 0.998]]}}, "notes_on_the_results": {"notes": ["Through its 6 As, Sr shares edges with 2 Sr and 10 La, and corners with 6 La. Through its 6 As, La1 shares edges with 4 Sr and 8 La, and corners with 6 La (La–As–La 176 to 178°). Through its 6 As, La2 shares edges with 2 Sr and 10 La, and corners with 4 Sr and 2 La (La–As–La 178°). Through its 6 As, La3 shares edges with 4 Sr and 8 La, and corners with 2 Sr and 4 La (La–As–La 176 to 178°).", "The formation energy is relative to fcc Sr (ferromagnetic in r²SCAN+rVV10, unlike the real metal; the moments lower that metal by about 8 meV per Sr atom), double hcp La and grey As.", "No lower state came from starting with parallel spins."], "on_the_method": {"known_error": "On compounds with a large volume per atom in our tests, it missed measured formation enthalpies by 0.06 eV per atom and volumes by 1.7% on average. Its competing phases and elements may have used any of our builds. Put on one zero, their energies agreed within 0.13 meV per atom in nine of ten, but about one magnetic run in fifty ended in another state."}}, "run_times": {"relaxation_and_ground_state": ["The learned potential PET-MAD, first guess at the structure, which DFT may not use (16 atoms): 15 s on 4 vCPUs (AMD EPYC).", "r²SCAN+rVV10 single point, 5 runs (16 atoms): from 8 s (72 k-points, light settings) to 45 s (72 k-points, spin-polarised, light settings) on 16 vCPUs, summing to 1.9 min.", "r²SCAN+rVV10 relaxation (16 atoms, 72 k-points, 4 steps): 35 s on 16 vCPUs (Intel Xeon).", "r²SCAN+rVV10 single point with band energies (16 atoms, 120 k-points, bands at 154 k-points): 61 s on 16 vCPUs (Intel Xeon).", "Together these used 57 vCPU-minutes."]}}